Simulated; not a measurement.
{"series": "The ions of RuClₙ(CO)3, in the gas", "what_changes": "the number of Cl ligands, n", "about": "These values are gathered from the members' own records, and the series may have further members that aren't given here. A pair of members is compared in the methods that have both. The methods disagree on it if two put it in opposite orders, each by more than any stated margin, and it's otherwise too close to tell if one is within that margin. Signs are counted likewise. A percentage is null where the mean size is within the margin. Agreement between methods doesn't show that they're right.", "quantities": [{"quantity": "the vertical ionisation energy, in eV", "methods_and_checks": ["Single points in PySCF, in a triple-zeta basis with diffuse functions (quadruple zeta for CCSD(T)), on ωB97X-D3(BJ) structures, with a shared spin–orbit shift and, unless the value is vertical, zero-point energy. A member may never have been made. The check that follows covers only the members that are marked as within it. On 24 measured vertical ionisation energies of transition metals' compounds (d⁰ and d¹⁰ halides and oxides, metallocenes and two carbonyls), ωB97M-V is off by a mean of 0.22 eV (2.3%), which passes the limit of 5% that was set beforehand, as do its trends."], "members": [{"member": "Ru(CO)3", "ωB97M-V": 7.92, "PBE0-D3(BJ)": 8.1, "r²SCAN-D4": 8.23, "B2GP-PLYP-D3(BJ)": 8.4, "CCSD(T)": 8.19}, {"member": "RuCl(CO)3", "ωB97M-V": 9.14, "PBE0-D3(BJ)": 9.14, "r²SCAN-D4": 9.14, "B2GP-PLYP-D3(BJ)": 9.35, "CCSD(T)": 9.16}, {"member": "RuCl2(CO)3", "ωB97M-V": 9.77, "PBE0-D3(BJ)": 9.6, "r²SCAN-D4": 9.47, "B2GP-PLYP-D3(BJ)": 9.66}], "agreement": {"margin": 0.05, "all methods": {"on_each_member's_sign": {"agree": 3, "disagree": 0}, "on_each_pair's_order": {"agree": 3, "disagree": 0}}, "PBE0-D3(BJ) against ωB97M-V": {"on_each_member's_sign": {"agree": 3, "disagree": 0}, "on_each_pair's_order": {"agree": 3, "disagree": 0}, "mean_difference": 0.00333, "mean_absolute_difference_as_percent_of_the_mean_size": 1.3, "mean_absolute_difference_in_changes_between_members_as_percent_of_their_mean_size": 18.9}, "r²SCAN-D4 against ωB97M-V": {"on_each_member's_sign": {"agree": 3, "disagree": 0}, "on_each_pair's_order": {"agree": 3, "disagree": 0}, "mean_difference": 0.00333, "mean_absolute_difference_as_percent_of_the_mean_size": 2.3, "mean_absolute_difference_in_changes_between_members_as_percent_of_their_mean_size": 33.0}, "B2GP-PLYP-D3(BJ) against ωB97M-V": {"on_each_member's_sign": {"agree": 3, "disagree": 0}, "on_each_pair's_order": {"agree": 3, "disagree": 0}, "mean_difference": 0.193, "mean_absolute_difference_as_percent_of_the_mean_size": 3.0, "mean_absolute_difference_in_changes_between_members_as_percent_of_their_mean_size": 31.9}, "CCSD(T) against ωB97M-V": {"on_each_member's_sign": {"agree": 2, "disagree": 0}, "on_each_pair's_order": {"agree": 1, "disagree": 0}, "mean_difference": 0.145, "mean_absolute_difference_as_percent_of_the_mean_size": 1.7, "mean_absolute_difference_in_changes_between_members_as_percent_of_their_mean_size": 20.5}}}, {"quantity": "the adiabatic ionisation energy, in eV", "methods_and_checks": ["Single points in PySCF, in a triple-zeta basis with diffuse functions (quadruple zeta for CCSD(T)), on ωB97X-D3(BJ) structures, with a shared spin–orbit shift and, unless the value is vertical, zero-point energy. A member may never have been made. Each ion has the lowest form that any start reached. Other isomers weren't searched for, and may lie lower. The check that follows covers only the members that are marked as within it. On 23 measured adiabatic ionisation energies of transition metals' compounds (small oxides, carbonyls, Cp compounds and three monofluorides), ωB97M-V is off by a mean of 0.22 eV (2.9%), which passes the limit of 5% that was set beforehand, as do its trends."], "members": [{"member": "Ru(CO)3", "note": "ωB97M-V is 0.38 eV from CCSD(T) for this value, so the main value is unsure.", "ωB97M-V": 7.16, "PBE0-D3(BJ)": 7.47, "r²SCAN-D4": 7.69, "B2GP-PLYP-D3(BJ)": 7.8, "CCSD(T)": 7.53}, {"member": "RuCl(CO)3", "ωB97M-V": 8.06, "PBE0-D3(BJ)": 8.03, "r²SCAN-D4": 7.95, "B2GP-PLYP-D3(BJ)": 8.04, "CCSD(T)": 8.01}, {"member": "RuCl2(CO)3", "ωB97M-V": 9.28, "PBE0-D3(BJ)": 9.31, "r²SCAN-D4": 9.34, "B2GP-PLYP-D3(BJ)": 9.44}], "agreement": {"margin": 0.05, "all methods": {"on_each_member's_sign": {"agree": 3, "disagree": 0}, "on_each_pair's_order": {"agree": 3, "disagree": 0}}, "PBE0-D3(BJ) against ωB97M-V": {"on_each_member's_sign": {"agree": 3, "disagree": 0}, "on_each_pair's_order": {"agree": 3, "disagree": 0}, "mean_difference": 0.103, "mean_absolute_difference_as_percent_of_the_mean_size": 1.5, "mean_absolute_difference_in_changes_between_members_as_percent_of_their_mean_size": 16.0}, "r²SCAN-D4 against ωB97M-V": {"on_each_member's_sign": {"agree": 3, "disagree": 0}, "on_each_pair's_order": {"agree": 3, "disagree": 0}, "mean_difference": 0.16, "mean_absolute_difference_as_percent_of_the_mean_size": 2.9, "mean_absolute_difference_in_changes_between_members_as_percent_of_their_mean_size": 30.2}, "B2GP-PLYP-D3(BJ) against ωB97M-V": {"on_each_member's_sign": {"agree": 3, "disagree": 0}, "on_each_pair's_order": {"agree": 3, "disagree": 0}, "mean_difference": 0.26, "mean_absolute_difference_as_percent_of_the_mean_size": 3.3, "mean_absolute_difference_in_changes_between_members_as_percent_of_their_mean_size": 31.1}, "CCSD(T) against ωB97M-V": {"on_each_member's_sign": {"agree": 2, "disagree": 0}, "on_each_pair's_order": {"agree": 1, "disagree": 0}, "mean_difference": 0.16, "mean_absolute_difference_as_percent_of_the_mean_size": 2.8, "mean_absolute_difference_in_changes_between_members_as_percent_of_their_mean_size": 46.7}}}, {"quantity": "the adiabatic electron affinity, in eV", "methods_and_checks": ["Single points in PySCF, in a triple-zeta basis with diffuse functions (quadruple zeta for CCSD(T)), on ωB97X-D3(BJ) structures, with a shared spin–orbit shift and, unless the value is vertical, zero-point energy. A member may never have been made. Each ion has the lowest form that any start reached. Other isomers weren't searched for, and may lie lower. The check that follows covers only the members that are marked as within it. On 36 measured adiabatic electron affinities of transition metals' compounds (mostly oxides and carbonyls, with only two halides), ωB97M-V is off by a mean of 0.20 eV (9.8%), which passes the limit of 12% that was set beforehand, as do its trends."], "members": [{"member": "Ru(CO)3", "ωB97M-V": 1.58, "PBE0-D3(BJ)": 1.81, "r²SCAN-D4": 2.0, "B2GP-PLYP-D3(BJ)": 1.99, "CCSD(T)": 1.79}, {"member": "RuCl(CO)3", "note": "ωB97M-V is 0.38 eV from CCSD(T) for this value, so the main value is unsure.", "ωB97M-V": 2.56, "PBE0-D3(BJ)": 2.78, "r²SCAN-D4": 2.98, "B2GP-PLYP-D3(BJ)": 3.24, "CCSD(T)": 2.93}, {"member": "RuCl2(CO)3", "ωB97M-V": 2.76, "PBE0-D3(BJ)": 2.81, "r²SCAN-D4": 2.88, "B2GP-PLYP-D3(BJ)": 2.9}], "agreement": {"margin": 0.05, "all methods": {"on_each_member's_sign": {"agree": 3, "disagree": 0}, "on_each_pair's_order": {"agree": 2, "disagree": 1}}, "PBE0-D3(BJ) against ωB97M-V": {"on_each_member's_sign": {"agree": 3, "disagree": 0}, "on_each_pair's_order": {"agree": 2, "disagree": 0, "too_close_to_tell": 1}, "mean_difference": 0.167, "mean_absolute_difference_as_percent_of_the_mean_size": 7.2, "mean_absolute_difference_in_changes_between_members_as_percent_of_their_mean_size": 15.3}, "r²SCAN-D4 against ωB97M-V": {"on_each_member's_sign": {"agree": 3, "disagree": 0}, "on_each_pair's_order": {"agree": 2, "disagree": 1}, "mean_difference": 0.32, "mean_absolute_difference_as_percent_of_the_mean_size": 13.9, "mean_absolute_difference_in_changes_between_members_as_percent_of_their_mean_size": 25.4}, "B2GP-PLYP-D3(BJ) against ωB97M-V": {"on_each_member's_sign": {"agree": 3, "disagree": 0}, "on_each_pair's_order": {"agree": 2, "disagree": 1}, "mean_difference": 0.41, "mean_absolute_difference_as_percent_of_the_mean_size": 17.8, "mean_absolute_difference_in_changes_between_members_as_percent_of_their_mean_size": 45.8}, "CCSD(T) against ωB97M-V": {"on_each_member's_sign": {"agree": 2, "disagree": 0}, "on_each_pair's_order": {"agree": 1, "disagree": 0}, "mean_difference": 0.29, "mean_absolute_difference_as_percent_of_the_mean_size": 14.0, "mean_absolute_difference_in_changes_between_members_as_percent_of_their_mean_size": 16.3}}}, {"quantity": "the peak of the total cross section for ionisation by electrons, in Å²", "methods_and_checks": ["The binary-encounter-Bethe (BEB) model, on PySCF's Hartree–Fock orbitals with its threshold moved to DFT's ionisation energy, or on G₀W₀'s levels from ωB97X-D3(BJ). Both have core potentials beyond Ne. On 1 measured peak cross section of a transition metal's compound, BEB on Hartree–Fock's levels is off by 0.30 Å² (2.0%), but that is too few to judge."], "members": [{"member": "Ru(CO)3", "BEB on Hartree–Fock's levels": 13.4, "BEB on G₀W₀'s levels": 15.7}, {"member": "RuCl(CO)3", "BEB on Hartree–Fock's levels": 15.4, "BEB on G₀W₀'s levels": 18.2}, {"member": "RuCl2(CO)3", "BEB on Hartree–Fock's levels": 17.8, "BEB on G₀W₀'s levels": 21.0}], "agreement": {"BEB on G₀W₀'s levels against BEB on Hartree–Fock's levels": {"on_each_member's_sign": {"agree": 3, "disagree": 0}, "on_each_pair's_order": {"agree": 3, "disagree": 0}, "mean_difference": 2.77, "mean_absolute_difference_as_percent_of_the_mean_size": 17.8, "mean_absolute_difference_in_changes_between_members_as_percent_of_their_mean_size": 20.5}}}, {"quantity": "the mean static electronic polarisability, in Å³", "methods_and_checks": ["ωB97M-V without its VV10 term, in PySCF, with all electrons in x2c-TZVPPall and diffuse functions. The polarisability is the electronic part alone, from the dipole in small static fields. The check that follows covers only the members that are marked as within it. On 16 measured polarisabilities (of hydrides, halides, three metallocenes and OsO4), ωB97M-V is off by a mean of 0.31 Å³ (3.6%), which passes the limit of 6% that was set beforehand, as do its trends."], "members": [{"member": "Ru(CO)3", "ωB97M-V": 12.8}, {"member": "RuCl(CO)3", "ωB97M-V": 14.4}, {"member": "RuCl2(CO)3", "ωB97M-V": 16.4}]}]}